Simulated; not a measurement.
{"formula": "LaYIn2Se4", "space_group": "P2/m", "property": "lattice thermal conductivity", "of": {"temperature_K": 300}, "method": {"name": "the phonons' Boltzmann equation with three-phonon, four-phonon and isotope scattering, and wave-like tunnelling between branches, on forces from r²SCAN+rVV10", "program": "The DFT code, phono3py 4.13 and FourPhonon 1.3, with our own scripts for the force constants", "known_error": "In our tests near 300 K, some in PBEsol, crystals that were too anharmonic for this method or had imaginary modes came out at 0.3 to 4 times the measured value."}, "notes": ["La and Y are ordered here on sites with like surroundings, over which a real sample may mix them at random. The conductivity is the ordered model's. Scattering by disorder is left out, so the disordered alloy's may be several times lower, above all where it mixes unlike masses.", "An element's sites are numbered in the order in which the structure lists them.", "Wavevectors q are in the reciprocal axes of the conventional cell."], "caution": "Some of these results are doubtful; see the notes after them.", "structure": {"cell": {"a": 7.338, "b": 4.226, "c": 8.017, "beta": 107.63}, "sites": [["La", "1a", 0, 0, 0], ["Y", "1e", 0.5, 0.5, 0], ["In", "1f", 0, 0.5, 0.5], ["In", "1g", 0.5, 0, 0.5], ["Se", "2m", 0.274, 0, 0.7883], ["Se", "2n", 0.2509, 0.5, 0.2168]], "relaxed_in": "r²SCAN+rVV10", "starting_structure": "a calculated one from the Alexandria database"}, "values": {"conductivity_W_per_m_K": null}, "ground_state": {"method": "r²SCAN+rVV10", "program": "dft", "energy_above_hull_meV_per_atom": 87, "magnetic_order": "none"}, "notes_on_the_results": {"notes": ["The conductivity isn't settled, since at 300 K the calculated widths of its phonons are on average 9.5% of their frequencies, and we trust this perturbation theory only up to 8%. Without four-phonon scattering, whose calculated rates are unsure once they are so high, the mean width would be 4.1%. The fitted force constants give no imaginary phonon.", "The solution itself came to 0.57 W/(m K), as a mean over directions. That and the figures below may be far off, and count as no values. In our tests, crystals that were too anharmonic mostly came out at 0.4 to 0.9 times their measured conductivities, but CuI at 4 times. The force constants were fitted to the forces in 178 randomly displaced supercells, with Born charges found by perturbation theory with r²SCAN.", "By direction, the solution came to 0.66 W/(m K) along a, 0.66 along b and 0.42 along c, and its principal values are 0.39, 0.66 and 0.66. The lowest lies 1° from the normal to a and b.", "The heat capacity is 1.37 MJ/(m³ K). In displacements as large as classical thermal motion's, the cubic forces are 22% of the harmonic ones. The strongest bonds set that figure, which says little of a loosely held atom. Over all the modes, most of which carry little heat, the phonons' widths are on average 9.5% of their frequencies, and would be 4.1% without four-phonon scattering. Four-phonon collisions make 32% of the scattering of those that carry the heat.", "Half of the heat is carried by phonons below 70 cm⁻¹, and nine tenths below 166, in a spectrum that reaches 207. Half is carried by free paths of over 1.7 nm, in modes that hold 7.3% of the heat capacity. Half is carried by phonons that are faster than 1.4 km/s, and half by those that live longer than 1.3 ps. These medians follow whichever modes still carry the heat, so more scattering can raise them.", "By frequency, in steps of 20 cm⁻¹ from zero, the shares of the heat are 19, 11, 13, 15, 13, 5, 5, 7 and 8%, with 5% above 180. By branch, counted from the lowest at each wavevector, the first 6 carry 15, 11, 4, 3, 3 and 4%, and the other 18 together 60%.", "These are the 8 modes with the largest shares of the heat on this mesh of 1,377 wavevectors, each with its number of equivalent wavevectors, its frequency, speed and lifetime, and their joint share: branch 1 at q = (1/9, 0, −1/9), ×2, 10 cm⁻¹, 1.7 km/s, 60 ps, 2.1%; branch 1 at q = (0, 1/17, 1/9), ×4, 12 cm⁻¹, 1.8 km/s, 26 ps, 1.7%; branch 3 at q = (0, 1/17, 0), ×2, 17 cm⁻¹, 3.5 km/s, 11 ps, 1.4%; branch 2 at q = (1/9, 1/17, −1/9), ×4, 17 cm⁻¹, 2.2 km/s, 9.9 ps, 0.9%; branch 1 at q = (0, 1/17, 0), ×2, 7 cm⁻¹, 1.4 km/s, 40 ps, 0.9%; branch 1 at q = (1/9, 1/17, 0), ×4, 10 cm⁻¹, 1.4 km/s, 20 ps, 0.8%; branch 2 at q = (1/9, 0, 0), ×2, 12 cm⁻¹, 2.3 km/s, 13 ps, 0.8%; branch 1 at q = (1/9, 1/17, −1/9), ×4, 15 cm⁻¹, 2.2 km/s, 8.0 ps, 0.7%. The modes nearest Γ also stand for the longer waves that the mesh misses, so their shares, and those of the lowest frequencies, depend on the mesh. The four-phonon rates are sampled at random, so the lifetime and share of a mode that is scattered mostly that way can be far off.", "It would be 55% higher without four-phonon scattering, 1% higher with one isotope of each element, and the same by relaxation times. Tunnelling between modes gives 29% of it, or 0.17 W/(m K), which is left out of the shares of the heat above. Our own correction for the longest sound waves, which phono3py's mesh samples poorly, gives 4% of the conductivity. In grains of 100 nm, whose walls scatter every phonon, it is 0.54 W/(m K), or 95% as much. That includes 0.17 W/(m K) of tunnelling, which was calculated again with the walls' scattering added to the modes' widths. Of the heat in those grains, tunnelling aside, half is carried below 73 cm⁻¹ and nine tenths below 167, and the lowest three branches carry 26%. With tunnelling, the conductivity within such a grain is 0.63 W/(m K) along a, 0.64 along b and 0.40 along c. Tunnelling isn't calculated again for the mean values without four-phonon scattering and with one isotope of each element, but is held at 0.17 W/(m K).", "By the fitted force constants, the lowest optical mode at Γ is 27 cm⁻¹, moving the atoms mostly along c, with 84% of its kinetic energy on In (54% on In1 and 29% on In2) and 11% on Se; and the lowest mode of the waves that double the cell, at q = (1/2, 0, 1/2), is 19 cm⁻¹, with 39% of its kinetic energy on Se (27% on Se2 and 12% on Se1), 31% on In (31% on In2) and 30% on La. Under 40 cm⁻¹ the fit can be off by tens of cm⁻¹, and can hide a weak instability. A mode can be low because its atoms are heavy, so these shares needn't show which atom is held most loosely.", "At 300 K its phonons are strongly damped. Heat then also shifts their frequencies, which is left out, and can change the value by a third or more.", "A separate calculation of its harmonic spectrum, by frozen waves, found no imaginary mode at its own wavevectors.", "The remaining notes are on the crystal's structure and ground state.", "At its size, the gap in r²SCAN+rVV10 is typically 20 to 40% too narrow, by our tests, and can be under half the real one."]}, "run_times": {"this_property": ["Drawing of randomly displaced supercells: 1 s on 4 vCPUs (AMD EPYC).", "r²SCAN+rVV10 single point, 138 runs: from 8 s (40 atoms, 4 k-points) to 38 s (40 atoms, 8 k-points) on 16 vCPUs, summing to 30 min.", "r²SCAN+rVV10 single point, 44 runs: from 15 s (24 atoms, 2×2×2 k-mesh) to 25 s (32 atoms, 4 k-points) on 4 vCPUs (AMD EPYC), summing to 15 min.", "r²SCAN DFPT permittivity and Born charges with their ground state (8 atoms, 100 k-points, further k-points of its own for the field's response): 42 s on 16 vCPUs (AMD EPYC).", "phono3py and FourPhonon, phonon Boltzmann transport with three-phonon scattering and randomly sampled four-phonon processes, after a fit of force constants to given forces (8 atoms, 1,377 three-phonon q-points): 4.9 min on 16 vCPUs (AMD EPYC).", "Together these used 10 vCPU-hours."]}}